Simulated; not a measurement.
{"formula": "Ir7Al", "space_group": "Fm-3m", "property": "electric field gradients and quadrupole couplings", "method": {"name": "r²SCAN", "program": "dft", "known_error": "These runs use's own PAW data, which differ from the ground state's."}, "notes": ["The gradients are for atoms at rest. Vzz is the tensor's principal value of largest size. A coupling is the size of eQVzz/h, for the isotope's tabulated quadrupole moment Q (Stone, IAEA, INDC(NDS)-0833, 2021). A site's number counts its element's sites in the structure's order.", "Spin–orbit coupling is left out, which can move the gradients at and beside Ir. In our tests it moved some heavy elements' by next to nothing, and Bi's in Bi₂Se₃ by over half."], "values": {"sites": {"Ir1": {"Vzz_1e21_V_per_m2": 0.0}, "Ir2": {"Vzz_1e21_V_per_m2": 12.5, "asymmetry": 0.29, "Vzz_axis": "along ⟨110⟩ (towards a neighbouring Ir)", "isotope": "191Ir", "quadrupole_coupling_size_MHz": 247, "highest_NQR_line_MHz": 125}, "Al": {"Vzz_1e21_V_per_m2": 0.0}}}, "structure": {"cell": {"a": 7.672}, "sites": [["Ir", "4a", 0, 0, 0], ["Ir", "24d", 0, 0.25, 0.25], ["Al", "4b", 0.5, 0.5, 0.5]], "relaxed_in": "r²SCAN", "starting_structure": "a calculated one from the Alexandria database"}, "ground_state": {"method": "r²SCAN", "program": "dft", "energy_above_hull_meV_per_atom": 11, "magnetic_order": "none"}, "notes_on_the_results": {"notes": ["By Löwdin's projections in the DFT code, Ir2's d orbitals hold 7.92 electrons, and dxy + dx²−y² − (dxz + dyz)/2 − dz² is +0.17, with z along the axis of Vzz. These counts move charge from anions to cations, so they compare only between sites with like neighbours, and to about 0.03 electron. A positive imbalance makes Vzz more positive, but uneven p orbitals, which aren't counted, often outweigh it.", "The gradient at Ir2 is less sure than the known error says."]}, "run_times": {"this_property": ["r²SCAN single point with electric field gradients (8 atoms, 15×15×15 k-mesh): 53 s on 4 vCPUs (Intel Xeon).", "r²SCAN single point with electric field gradients on a coarser k-mesh as a check (8 atoms, 12×12×12 k-mesh): 31 s on 4 vCPUs (Intel Xeon).", "r²SCAN single point (8 atoms, 9×9×9 k-mesh): 4 s on 4 vCPUs (AMD EPYC).", "Together these used 5.9 vCPU-minutes."]}}